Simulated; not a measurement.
{"formula": "BaPdSb2", "space_group": "Cmcm", "property": "optical response and colour of a metal", "method": {"name": "r²SCAN+rVV10", "program": "dft", "known_error": "In our tests on 21 metals, its reflectance near 633 nm missed the measured one by 4 percentage points in the median, but by 19 to 28 in copper, TiN and AuAl₂, and in an earlier test by 38 in VN."}, "notes": ["The spectrum is that of independent particles, without local fields or spin–orbit coupling. The free electrons' damping isn't calculated, but taken as 0.1 eV. The transitions between bands are smeared by 0.1 eV, and their lifetimes, which would smooth peaks and dips, are left out.", "A reflectance is a flat surface's at normal incidence, and the colour is that of its mirror reflection in daylight. They and ε are means over polarisations. The film is free-standing and has that mean ε, and the sunlight is AM1.5G. The sphere is far smaller than the wavelength, and a value for a range is a mean over photon energy.", "The lowest plasmon is taken as the first energy at which ε₁ rises through zero with an ε₂ under 2, or under 5 if that zero is sharp. The strongest peak of energy loss can lie far higher. Over 8 eV ε₁ often grazes zero, so the plasmon can be many eV wide, and another zero could have counted. Its energy hasn't been tested against measurement."], "values": {"unscreened_plasma_energy_of_free_electrons_eV": 3.59, "least_unscreened_plasma_energy_over_polarisations_eV": 2.09, "polarisation_of_plasmon_and_onset": "along c", "lowest_plasmon_eV": 11.4, "interband_onset_eV": null, "reflectance_percent": {"450 nm": 39, "550 nm": 43, "633 nm": 51, "650 nm": 52}, "permittivity_at_633_nm": {"ε1": -1.3, "ε2": 13}, "interband_ε2": {"0.5 eV": 55, "0.75 eV": 32, "1 eV": 20, "1.25 eV": 16, "1.5 eV": 14, "2 eV": 12, "3 eV": 10, "5 eV": 7.5}, "plasmonic_quality_−ε1/ε2_at_633_nm": 0.1, "colour_CIELAB": {"L*": 72, "a*": 5, "b*": 6, "C*": 8}, "sunlight_absorbed_by_an_opaque_piece_percent": 46, "daylight_through_a_10_nm_film_percent": 39, "width_of_hyperbolic_range_eV": 0.0, "absorption_of_a_small_sphere_in_water_um2_per_um3": {"400 to 700 nm": 21, "700 to 1350 nm": 7.5}, "mean_interband_ε2_from_800_to_2500_nm": 25}, "structure": {"cell": {"a": 4.912, "b": 18.556, "c": 4.913}, "sites": [["Ba", "4c", 0, 0.1068, 0.25], ["Pd", "4c", 0, 0.3132, 0.25], ["Sb", "4c", 0, 0.4572, 0.25], ["Sb", "4c", 0, 0.7495, 0.25]], "relaxed_in": "r²SCAN+rVV10", "starting_structure": "a calculated one from the Materials Project"}, "ground_state": {"method": "r²SCAN+rVV10", "program": "dft", "energy_above_hull_meV_per_atom": 0, "magnetic_order": "none"}, "notes_on_the_results": {"notes": ["The free electrons' plasma energy is 3.59 eV (3.8 along a, 2.1 along b and 4.5 along c). The plasmon is given for light polarised along c, where the crystal conducts best. That polarisation's ε₁ first rises through zero at 4.35 eV, but with an ε₂ of 6.7 that is too damped to count as a plasmon. The lowest zero that is sharp, or has little loss, is the plasmon at 11.40 eV.", "For light polarised along c, the ε₂ of the transitions between bands is already over 1 at 0.3 eV, the lowest energy that is looked at, so no onset is given. A clear window, in which it stays under 1 just above the plasmon, is looked for only where the plasmon lies under 5 eV.", "At 633 nm, by axis, ε is −1.7 + 6.2i along a, 6.2 + 19i along b and −8.3 + 13i along c. Depending on the polarisation, it reflects 41% along a, 49% along b and 63% along c, a contrast of 21 points by the unrounded values.", "The absorption of a small sphere of it in water has no strong, clear peak between 0.5 and 5 eV, but rises to 60 μm² per μm³ by 5 eV. The sphere's plasmon needs ε₁ near −3.5 and a small ε₂.", "From 0.60 eV to 4.94 eV, ε₁ is negative for one polarisation and positive for another, and that is the widest of several such stretches. But to count as hyperbolic it has to be larger in size than ε₂ in both, and no such range is 0.05 eV wide. Within that stretch it comes nearest at 1.20 eV, where ε is −13 + 12i along a, 12 + 15i along b and −21 + 25i along c."]}, "run_times": {"this_property": ["r²SCAN+rVV10 single point with independent-particle optics (8 atoms, 280 k-points, 82 empty bands): 59 min on 4 vCPUs (AMD EPYC)."]}}